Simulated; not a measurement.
{"formula": "CaZn3Si", "space_group": "Imma", "property": "plasma frequency and Fermi velocity", "method": {"name": "r²SCAN", "program": "The DFT code and BoltzTraP2 26.3.1", "known_error": "In our tests on 28 metals, its plasma frequencies missed the measured ones by 13% in the median and were mostly too high, most of all in the magnets Fe and FeSn, at 1.7 and 2.6 times the measured."}, "notes": ["BoltzTraP2 interpolated the bands from 507 irreducible k-points. The sums over the Fermi surface are at 300 K, without spin–orbit coupling. The plasma frequency is Drude's, unscreened. All electrons are taken to have one mean free path λ, which isn't calculated. Correlations that make electrons heavier are left out."], "values": {"plasma_frequency_eV": 4.77, "rms_fermi_velocity_1e5_m_per_s": 7.61, "resistivity_times_mean_free_path_1e-16_ohm_m2": 17.4, "lowest_plasma_frequency_eV": 4.27, "highest_plasma_frequency_eV": 5.27, "resistivity_times_mean_free_path_along_best_axis_1e-16_ohm_m2": 14.6, "resistivity_times_mean_free_path_along_worst_axis_1e-16_ohm_m2": 21.8}, "structure": {"cell": {"a": 4.033, "b": 4.1, "c": 21.976}, "sites": [["Ca", "4e", 0, 0.25, 0.0897], ["Zn", "4e", 0, 0.25, 0.2901], ["Zn", "4e", 0, 0.25, 0.5291], ["Zn", "4e", 0, 0.25, 0.7948], ["Si", "4e", 0, 0.25, 0.6401]], "relaxed_in": "r²SCAN", "starting_structure": "a calculated one from the Alexandria database"}, "ground_state": {"method": "r²SCAN", "program": "dft", "energy_above_hull_meV_per_atom": 100, "magnetic_order": "none"}, "notes_on_the_results": {"notes": ["The plasma frequency is 5.27 eV along a, 4.71 along b and 4.27 along c, with a root mean square of 4.77. On their own k-mesh, these sums have 0.27 states per eV and atom at the Fermi level.", "The resistivity times λ is 14.6 × 10⁻¹⁶ Ω m² along a, 17.3 along b and 21.8 along c, with a harmonic mean of 17.4."]}, "run_times": {"this_property": ["r²SCAN single point with band energies, 5 runs (10 atoms, 240 k-points): from 7 s (bands at 93 k-points) to 26 s (bands at 507 k-points) on 16 vCPUs (AMD EPYC), summing to 78 s.", "BoltzTraP2, band interpolation and Boltzmann transport, 3 runs (10 atoms, 6 bands): from 11 s (507 irreducible k-points) to 13 s (206 irreducible k-points) on 4 vCPUs (AMD EPYC), summing to 36 s.", "Together these used 23 vCPU-minutes."]}}